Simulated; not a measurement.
{"series": "F atoms in place of O in amorphous In–Ga–Zn oxide (In:Ga:Zn = 1:1:4)", "what_changes": "the site, named by the metals about the O that was taken out", "about": "These values are gathered from the members' own records, and the series may have further members that aren't given here. A pair of members is compared in the methods that have both. The methods disagree on it if two put it in opposite orders, each by more than any stated margin, and it's otherwise too close to tell if one is within that margin. Signs are counted likewise. A percentage is null where the mean size is within the margin. Agreement between methods doesn't show that they're right.", "quantities": [{"quantity": "the level (+1/−1) from the conduction edge, in eV", "methods_and_checks": ["Plane-wave PAW DFT in our DFT code, in periodic amorphous cells of about 72 metal atoms that a learned potential quenched and r²SCAN relaxed. r²SCAN found the structures, and the hybrids are single points there. DD-PBE0 has 1/ε∞ of exact exchange, and HISS is a double range-separated hybrid. Each site is an O that was chosen at random, apart from its cell's others. \"HSE06, relaxed\" is no single point, but has each structure converged again in HSE06. At each charge DFT relaxed starting structures about the site. Where a first round of those gave a form of the wanted sort, with an even number of electrons, a learned potential proposed more. The lowest form of that sort was taken, which needn't be the lowest in the cell. Where hops were searched, it then settled, step by step, into any lower minimum that it reaches with its charge kept, either over less than 0.2 eV or, if that minimum is no hop away, by a way no higher than its lowest hop. The film wasn't annealed about it. At +1 it's the ion F⁻ at the chosen O's site, or within 2.5 Å of it. At −1, r²SCAN searched for a form that traps two further electrons on metals, of which one lies within 4.2 Å of that site or of the ion. Where there is none, or the level (+1/−1) lies over the conduction edge, it's a shallow donor as far as this search shows, and any such trap is at most metastable. Its starts had the ion at or beside its site, so that form and level are for an ion that has had no time to diffuse away. Parting into a neutral vacancy and a distant ion is often lower, and is estimated apart, where both were calculated. That adds the vacancy's formation energy to that of the added ion that is its cell's lowest in r²SCAN, with no interaction or barrier. Charge 0 wasn't searched, since all three traps of one electron that we tested gave it to the band in a larger cell. A formation energy has the Fermi level at the same method's conduction edge, counts F from ½F₂ and O from ½O₂ at rest, and has Kumagai and Oba's correction for a charge's images. A level (q/q′) is the Fermi level at which those charges' lowest forms tie. Unless they say otherwise, levels are counted from the same method's conduction edge in the perfect cell, with its atoms at rest, so a positive one is in the band. The valence edge is that cell's highest filled level, and a level under it means that the holes would rather be in the band. Two charges' forms may lie at different places, and what is calculated from both then includes the energy of that move. A site that has no such form, as one that traps nothing, has no value. At 30 sites of ten such defects in three compositions, r²SCAN's search was repeated with up to twice the starts and other random shakes. Of their 55 forms, 51 kept their energy within 0.05 eV. The other four differed by 0.3 to 0.5 eV (20 to 35% of r²SCAN's mean gap), two each way, so a search can miss a lower form. The two that fell were among the five traps beside F or Cl, so the level (+1/−1) may well be too high, there by 0.15 eV. In cells four times as large, relaxed again in r²SCAN at the lower cutoff and with no new search, 55 formation energies moved by 0.13 eV, and 39 levels by 0.12 (root mean squares; both about 9% of that gap). Those of charged added O, of two holes and of two trapped electrons moved by up to 0.5. At the same structures, 16 r²SCAN levels differed in VASP by 0.04 eV, and 47 formation energies by 0.08 (root mean squares; 3 and 6% of that gap). From each method's conduction edge, 27 two-electron levels of added O, and of N, F or Cl in an O's place, lay on average 0.60 eV higher in r²SCAN than in the RPA with G₀W₀'s edge, and 0.42 higher in HSE06 (20 and 14% of G₀W₀'s gap). DD-PBE0's and HISS's differed from the RPA's by 2 and 4% of it (root mean squares). No energy or level of this defect in an amorphous film was compared with a measurement, so those and their trends with composition are unchecked. In crystals, the enthalpies of making ZnF₂ and GaF₃ from their metals' oxides and F₂, with O₂ given off, were compared with measured ones, at 298 K and with r²SCAN's harmonic modes. HSE06's were 2.5% off (0.05 eV for each F; a root mean square), within our bar of 0.2 eV, r²SCAN's and DD-PBE0's 3%, and HISS's 6%. In crystalline In₂O₃ and ZnO, r²SCAN's search found no form that traps further electrons. That agrees with measured films of In₂O₃ and (Mg,Zn)O, in which F is a shallow donor, though most of their F gives no carrier. HSE06's gap of amorphous InGaZnO₄ is 21% under measured ones, and DD-PBE0's and HISS's are 8 to 9% over."], "members": [{"member": "cell 1, site 103 (Zn4)", "note": "One of its forms is shallow in r²SCAN.", "HSE06": 0.71, "DD-PBE0": 0.36, "HISS": 0.55, "HSE06, relaxed": 0.68}, {"member": "cell 1, site 83 (Ga2Zn)", "note": "Its charges' forms lie 2.1 Å apart.", "r²SCAN": 0.74, "HSE06": 0.52, "DD-PBE0": 0.14, "HISS": 0.22, "HSE06, relaxed": 0.5}, {"member": "cell 2, site 110 (Zn4)", "note": "A form of it settled lower while its hops were searched. One of its forms is shallow in r²SCAN.", "DD-PBE0": 0.49, "HISS": 0.64, "HSE06, relaxed": 0.8}, {"member": "cell 2, site 146 (InGaZn)", "note": "One of its forms is shallow in r²SCAN.", "HSE06": 1.02, "DD-PBE0": 0.63, "HISS": 0.66, "HSE06, relaxed": 0.99}, {"member": "cell 3, site 128 (InZn3)", "r²SCAN": 1.25, "HSE06": 1.03, "DD-PBE0": 0.64, "HISS": 0.72, "HSE06, relaxed": 1.0}, {"member": "cell 3, site 145 (GaZn2)", "note": "A form of it settled lower while its hops were searched.", "HSE06": 0.47, "DD-PBE0": 0.09, "HISS": 0.15, "HSE06, relaxed": 0.44}, {"member": "cell 4, site 118 (GaZn2)", "note": "One of its forms is shallow in r²SCAN.", "HSE06": 1.15, "DD-PBE0": 0.79, "HISS": 0.99, "HSE06, relaxed": 1.12}, {"member": "cell 4, site 130 (InGaZn)", "note": "Its defect led to a lower form of the cell.", "HSE06": 0.62, "DD-PBE0": 0.25, "HISS": 0.41, "HSE06, relaxed": 0.59}, {"member": "cell 5, site 107 (InGaZn2)", "note": "One of its forms is shallow in r²SCAN.", "DD-PBE0": 0.0, "HISS": 0.2}, {"member": "cell 5, site 98 (InZn3)", "note": "One of its forms is shallow in r²SCAN.", "HSE06": 0.51, "DD-PBE0": 0.15, "HISS": 0.28}, {"member": "cell 6, site 118 (In2Zn2)", "note": "One of its forms is shallow in r²SCAN.", "HSE06": 0.91, "DD-PBE0": 0.53, "HSE06, relaxed": 0.87}, {"member": "cell 6, site 94 (Ga2Zn2)", "note": "One of its forms is shallow in r²SCAN.", "DD-PBE0": 0.51, "HISS": 0.64, "HSE06, relaxed": 0.85}]}, {"quantity": "the formation energy at charge +1, in eV", "methods_and_checks": ["Plane-wave PAW DFT in our DFT code, in periodic amorphous cells of about 72 metal atoms that a learned potential quenched and r²SCAN relaxed. r²SCAN found the structures, and the hybrids are single points there. DD-PBE0 has 1/ε∞ of exact exchange, and HISS is a double range-separated hybrid. Each site is an O that was chosen at random, apart from its cell's others. \"HSE06, relaxed\" is no single point, but has each structure converged again in HSE06. At each charge DFT relaxed starting structures about the site. Where a first round of those gave a form of the wanted sort, with an even number of electrons, a learned potential proposed more. The lowest form of that sort was taken, which needn't be the lowest in the cell. Where hops were searched, it then settled, step by step, into any lower minimum that it reaches with its charge kept, either over less than 0.2 eV or, if that minimum is no hop away, by a way no higher than its lowest hop. The film wasn't annealed about it. At +1 it's the ion F⁻ at the chosen O's site, or within 2.5 Å of it. At −1, r²SCAN searched for a form that traps two further electrons on metals, of which one lies within 4.2 Å of that site or of the ion. Where there is none, or the level (+1/−1) lies over the conduction edge, it's a shallow donor as far as this search shows, and any such trap is at most metastable. Its starts had the ion at or beside its site, so that form and level are for an ion that has had no time to diffuse away. Parting into a neutral vacancy and a distant ion is often lower, and is estimated apart, where both were calculated. That adds the vacancy's formation energy to that of the added ion that is its cell's lowest in r²SCAN, with no interaction or barrier. Charge 0 wasn't searched, since all three traps of one electron that we tested gave it to the band in a larger cell. A formation energy has the Fermi level at the same method's conduction edge, counts F from ½F₂ and O from ½O₂ at rest, and has Kumagai and Oba's correction for a charge's images. A level (q/q′) is the Fermi level at which those charges' lowest forms tie. Unless they say otherwise, levels are counted from the same method's conduction edge in the perfect cell, with its atoms at rest, so a positive one is in the band. The valence edge is that cell's highest filled level, and a level under it means that the holes would rather be in the band. Two charges' forms may lie at different places, and what is calculated from both then includes the energy of that move. A site that has no such form, as one that traps nothing, has no value. At 30 sites of ten such defects in three compositions, r²SCAN's search was repeated with up to twice the starts and other random shakes. Of their 55 forms, 51 kept their energy within 0.05 eV. The other four differed by 0.3 to 0.5 eV (20 to 35% of r²SCAN's mean gap), two each way, so a search can miss a lower form. The two that fell were among the five traps beside F or Cl, so the level (+1/−1) may well be too high, there by 0.15 eV. In cells four times as large, relaxed again in r²SCAN at the lower cutoff and with no new search, 55 formation energies moved by 0.13 eV, and 39 levels by 0.12 (root mean squares; both about 9% of that gap). Those of charged added O, of two holes and of two trapped electrons moved by up to 0.5. At the same structures, 16 r²SCAN levels differed in VASP by 0.04 eV, and 47 formation energies by 0.08 (root mean squares; 3 and 6% of that gap). From each method's conduction edge, 27 two-electron levels of added O, and of N, F or Cl in an O's place, lay on average 0.60 eV higher in r²SCAN than in the RPA with G₀W₀'s edge, and 0.42 higher in HSE06 (20 and 14% of G₀W₀'s gap). DD-PBE0's and HISS's differed from the RPA's by 2 and 4% of it (root mean squares). No energy or level of this defect in an amorphous film was compared with a measurement, so those and their trends with composition are unchecked. In crystals, the enthalpies of making ZnF₂ and GaF₃ from their metals' oxides and F₂, with O₂ given off, were compared with measured ones, at 298 K and with r²SCAN's harmonic modes. HSE06's were 2.5% off (0.05 eV for each F; a root mean square), within our bar of 0.2 eV, r²SCAN's and DD-PBE0's 3%, and HISS's 6%. In crystalline In₂O₃ and ZnO, r²SCAN's search found no form that traps further electrons. That agrees with measured films of In₂O₃ and (Mg,Zn)O, in which F is a shallow donor, though most of their F gives no carrier. HSE06's gap of amorphous InGaZnO₄ is 21% under measured ones, and DD-PBE0's and HISS's are 8 to 9% over."], "members": [{"member": "cell 1, site 103 (Zn4)", "r²SCAN": -1.06, "HSE06": -0.85, "HISS": -0.55, "HSE06, relaxed": -0.83}, {"member": "cell 1, site 83 (Ga2Zn)", "r²SCAN": -0.57, "HSE06": -0.31, "DD-PBE0": 0.08, "HISS": 0.09}, {"member": "cell 2, site 110 (Zn4)", "note": "A form of it settled lower while its hops were searched.", "r²SCAN": -1.09, "HSE06": -0.95, "HISS": -0.66, "HSE06, relaxed": -0.92}, {"member": "cell 2, site 146 (InGaZn)", "r²SCAN": -1.34, "HSE06": -1.1, "HISS": -0.76, "HSE06, relaxed": -1.07}, {"member": "cell 3, site 128 (InZn3)", "r²SCAN": -1.22, "HSE06": -0.94, "DD-PBE0": -0.56, "HISS": -0.59, "HSE06, relaxed": -0.91}, {"member": "cell 3, site 145 (GaZn2)", "note": "A form of it settled lower while its hops were searched.", "r²SCAN": -0.85, "DD-PBE0": -0.2, "HISS": -0.19, "HSE06, relaxed": -0.55}, {"member": "cell 4, site 118 (GaZn2)", "r²SCAN": -0.83, "DD-PBE0": -0.19, "HISS": -0.19, "HSE06, relaxed": -0.55}, {"member": "cell 4, site 130 (InGaZn)", "note": "Its own metals are InZn. Its defect led to a lower form of the cell.", "r²SCAN": -1.37, "HSE06": -1.13, "DD-PBE0": -0.75, "HISS": -0.77, "HSE06, relaxed": -1.11}, {"member": "cell 5, site 107 (InGaZn2)", "note": "Its own metals are InGaZn.", "r²SCAN": -0.75, "HSE06": -0.51, "DD-PBE0": -0.13, "HISS": -0.19, "HSE06, relaxed": -0.49}, {"member": "cell 5, site 98 (InZn3)", "r²SCAN": -0.8, "HSE06": -0.57, "DD-PBE0": -0.2, "HISS": -0.25, "HSE06, relaxed": -0.55}, {"member": "cell 6, site 118 (In2Zn2)", "note": "Its own metals are InZn2.", "r²SCAN": -1.46, "HSE06": -1.22, "DD-PBE0": -0.85, "HISS": -0.9, "HSE06, relaxed": -1.18}, {"member": "cell 6, site 94 (Ga2Zn2)", "note": "Its own metals are Ga2Zn.", "r²SCAN": -1.18, "HSE06": -0.9, "DD-PBE0": -0.52, "HISS": -0.55, "HSE06, relaxed": -0.87}]}, {"quantity": "the formation energy at charge −1, in eV", "methods_and_checks": ["Plane-wave PAW DFT in our DFT code, in periodic amorphous cells of about 72 metal atoms that a learned potential quenched and r²SCAN relaxed. r²SCAN found the structures, and the hybrids are single points there. DD-PBE0 has 1/ε∞ of exact exchange, and HISS is a double range-separated hybrid. Each site is an O that was chosen at random, apart from its cell's others. \"HSE06, relaxed\" is no single point, but has each structure converged again in HSE06. At each charge DFT relaxed starting structures about the site. Where a first round of those gave a form of the wanted sort, with an even number of electrons, a learned potential proposed more. The lowest form of that sort was taken, which needn't be the lowest in the cell. Where hops were searched, it then settled, step by step, into any lower minimum that it reaches with its charge kept, either over less than 0.2 eV or, if that minimum is no hop away, by a way no higher than its lowest hop. The film wasn't annealed about it. At +1 it's the ion F⁻ at the chosen O's site, or within 2.5 Å of it. At −1, r²SCAN searched for a form that traps two further electrons on metals, of which one lies within 4.2 Å of that site or of the ion. Where there is none, or the level (+1/−1) lies over the conduction edge, it's a shallow donor as far as this search shows, and any such trap is at most metastable. Its starts had the ion at or beside its site, so that form and level are for an ion that has had no time to diffuse away. Parting into a neutral vacancy and a distant ion is often lower, and is estimated apart, where both were calculated. That adds the vacancy's formation energy to that of the added ion that is its cell's lowest in r²SCAN, with no interaction or barrier. Charge 0 wasn't searched, since all three traps of one electron that we tested gave it to the band in a larger cell. A formation energy has the Fermi level at the same method's conduction edge, counts F from ½F₂ and O from ½O₂ at rest, and has Kumagai and Oba's correction for a charge's images. A level (q/q′) is the Fermi level at which those charges' lowest forms tie. Unless they say otherwise, levels are counted from the same method's conduction edge in the perfect cell, with its atoms at rest, so a positive one is in the band. The valence edge is that cell's highest filled level, and a level under it means that the holes would rather be in the band. Two charges' forms may lie at different places, and what is calculated from both then includes the energy of that move. A site that has no such form, as one that traps nothing, has no value. At 30 sites of ten such defects in three compositions, r²SCAN's search was repeated with up to twice the starts and other random shakes. Of their 55 forms, 51 kept their energy within 0.05 eV. The other four differed by 0.3 to 0.5 eV (20 to 35% of r²SCAN's mean gap), two each way, so a search can miss a lower form. The two that fell were among the five traps beside F or Cl, so the level (+1/−1) may well be too high, there by 0.15 eV. In cells four times as large, relaxed again in r²SCAN at the lower cutoff and with no new search, 55 formation energies moved by 0.13 eV, and 39 levels by 0.12 (root mean squares; both about 9% of that gap). Those of charged added O, of two holes and of two trapped electrons moved by up to 0.5. At the same structures, 16 r²SCAN levels differed in VASP by 0.04 eV, and 47 formation energies by 0.08 (root mean squares; 3 and 6% of that gap). From each method's conduction edge, 27 two-electron levels of added O, and of N, F or Cl in an O's place, lay on average 0.60 eV higher in r²SCAN than in the RPA with G₀W₀'s edge, and 0.42 higher in HSE06 (20 and 14% of G₀W₀'s gap). DD-PBE0's and HISS's differed from the RPA's by 2 and 4% of it (root mean squares). No energy or level of this defect in an amorphous film was compared with a measurement, so those and their trends with composition are unchecked. In crystals, the enthalpies of making ZnF₂ and GaF₃ from their metals' oxides and F₂, with O₂ given off, were compared with measured ones, at 298 K and with r²SCAN's harmonic modes. HSE06's were 2.5% off (0.05 eV for each F; a root mean square), within our bar of 0.2 eV, r²SCAN's and DD-PBE0's 3%, and HISS's 6%. In crystalline In₂O₃ and ZnO, r²SCAN's search found no form that traps further electrons. That agrees with measured films of In₂O₃ and (Mg,Zn)O, in which F is a shallow donor, though most of their F gives no carrier. HSE06's gap of amorphous InGaZnO₄ is 21% under measured ones, and DD-PBE0's and HISS's are 8 to 9% over."], "members": [{"member": "cell 1, site 103 (Zn4)", "note": "Its own metals are Zn3. One of its forms is shallow in r²SCAN.", "r²SCAN": 0.7, "HSE06": 0.57, "DD-PBE0": 0.23, "HISS": 0.55, "HSE06, relaxed": 0.53}, {"member": "cell 1, site 83 (Ga2Zn)", "note": "Its own metals are GaZn2.", "r²SCAN": 0.9, "DD-PBE0": 0.36, "HISS": 0.52, "HSE06, relaxed": 0.71}, {"member": "cell 2, site 110 (Zn4)", "note": "Its own metals are InZn2. One of its forms is shallow in r²SCAN.", "DD-PBE0": 0.39, "HISS": 0.62}, {"member": "cell 2, site 146 (InGaZn)", "note": "Its own metals are InZn. One of its forms is shallow in r²SCAN.", "HSE06": 0.94, "DD-PBE0": 0.54, "HISS": 0.55, "HSE06, relaxed": 0.91}, {"member": "cell 3, site 128 (InZn3)", "r²SCAN": 1.28, "HSE06": 1.11, "HISS": 0.86, "HSE06, relaxed": 1.09}, {"member": "cell 3, site 145 (GaZn2)", "note": "Its own metals are Zn2.", "r²SCAN": 0.53, "HSE06": 0.35, "DD-PBE0": -0.03, "HISS": 0.1, "HSE06, relaxed": 0.32}, {"member": "cell 4, site 118 (GaZn2)", "note": "One of its forms is shallow in r²SCAN.", "HSE06": 1.72, "DD-PBE0": 1.39, "HISS": 1.79, "HSE06, relaxed": 1.69}, {"member": "cell 4, site 130 (InGaZn)", "note": "Its own metals are InZn. Its defect led to a lower form of the cell.", "r²SCAN": 0.19, "HSE06": 0.1, "DD-PBE0": -0.26, "HISS": 0.04, "HSE06, relaxed": 0.07}, {"member": "cell 5, site 107 (InGaZn2)", "note": "Its own metals are InGaZn. One of its forms is shallow in r²SCAN.", "DD-PBE0": -0.13, "HSE06, relaxed": 0.09}, {"member": "cell 5, site 98 (InZn3)", "note": "One of its forms is shallow in r²SCAN.", "HSE06": 0.45, "DD-PBE0": 0.1, "HISS": 0.31, "HSE06, relaxed": 0.41}, {"member": "cell 6, site 118 (In2Zn2)", "note": "Its own metals are InZn2. One of its forms is shallow in r²SCAN.", "HSE06": 0.59, "HISS": 0.25, "HSE06, relaxed": 0.56}, {"member": "cell 6, site 94 (Ga2Zn2)", "note": "Its own metals are Ga2Zn. One of its forms is shallow in r²SCAN.", "HSE06": 0.87, "DD-PBE0": 0.5, "HISS": 0.72, "HSE06, relaxed": 0.83}]}, {"quantity": "the Fermi level at which the ion at charge +1 would take two electrons and part into a neutral vacancy and a distant ion, from the conduction edge, in eV", "methods_and_checks": ["Plane-wave PAW DFT in our DFT code, in periodic amorphous cells of about 72 metal atoms that a learned potential quenched and r²SCAN relaxed. r²SCAN found the structures, and the hybrids are single points there. DD-PBE0 has 1/ε∞ of exact exchange, and HISS is a double range-separated hybrid. Each site is an O that was chosen at random, apart from its cell's others. \"HSE06, relaxed\" is no single point, but has each structure converged again in HSE06. At each charge DFT relaxed starting structures about the site. Where a first round of those gave a form of the wanted sort, with an even number of electrons, a learned potential proposed more. The lowest form of that sort was taken, which needn't be the lowest in the cell. Where hops were searched, it then settled, step by step, into any lower minimum that it reaches with its charge kept, either over less than 0.2 eV or, if that minimum is no hop away, by a way no higher than its lowest hop. The film wasn't annealed about it. At +1 it's the ion F⁻ at the chosen O's site, or within 2.5 Å of it. At −1, r²SCAN searched for a form that traps two further electrons on metals, of which one lies within 4.2 Å of that site or of the ion. Where there is none, or the level (+1/−1) lies over the conduction edge, it's a shallow donor as far as this search shows, and any such trap is at most metastable. Its starts had the ion at or beside its site, so that form and level are for an ion that has had no time to diffuse away. Parting into a neutral vacancy and a distant ion is often lower, and is estimated apart, where both were calculated. That adds the vacancy's formation energy to that of the added ion that is its cell's lowest in r²SCAN, with no interaction or barrier. Charge 0 wasn't searched, since all three traps of one electron that we tested gave it to the band in a larger cell. A formation energy has the Fermi level at the same method's conduction edge, counts F from ½F₂ and O from ½O₂ at rest, and has Kumagai and Oba's correction for a charge's images. A level (q/q′) is the Fermi level at which those charges' lowest forms tie. Unless they say otherwise, levels are counted from the same method's conduction edge in the perfect cell, with its atoms at rest, so a positive one is in the band. The valence edge is that cell's highest filled level, and a level under it means that the holes would rather be in the band. Two charges' forms may lie at different places, and what is calculated from both then includes the energy of that move. A site that has no such form, as one that traps nothing, has no value. At 30 sites of ten such defects in three compositions, r²SCAN's search was repeated with up to twice the starts and other random shakes. Of their 55 forms, 51 kept their energy within 0.05 eV. The other four differed by 0.3 to 0.5 eV (20 to 35% of r²SCAN's mean gap), two each way, so a search can miss a lower form. The two that fell were among the five traps beside F or Cl, so the level (+1/−1) may well be too high, there by 0.15 eV. In cells four times as large, relaxed again in r²SCAN at the lower cutoff and with no new search, 55 formation energies moved by 0.13 eV, and 39 levels by 0.12 (root mean squares; both about 9% of that gap). Those of charged added O, of two holes and of two trapped electrons moved by up to 0.5. At the same structures, 16 r²SCAN levels differed in VASP by 0.04 eV, and 47 formation energies by 0.08 (root mean squares; 3 and 6% of that gap). From each method's conduction edge, 27 two-electron levels of added O, and of N, F or Cl in an O's place, lay on average 0.60 eV higher in r²SCAN than in the RPA with G₀W₀'s edge, and 0.42 higher in HSE06 (20 and 14% of G₀W₀'s gap). DD-PBE0's and HISS's differed from the RPA's by 2 and 4% of it (root mean squares). No energy or level of this defect in an amorphous film was compared with a measurement, so those and their trends with composition are unchecked. In crystals, the enthalpies of making ZnF₂ and GaF₃ from their metals' oxides and F₂, with O₂ given off, were compared with measured ones, at 298 K and with r²SCAN's harmonic modes. HSE06's were 2.5% off (0.05 eV for each F; a root mean square), within our bar of 0.2 eV, r²SCAN's and DD-PBE0's 3%, and HISS's 6%. In crystalline In₂O₃ and ZnO, r²SCAN's search found no form that traps further electrons. That agrees with measured films of In₂O₃ and (Mg,Zn)O, in which F is a shallow donor, though most of their F gives no carrier. HSE06's gap of amorphous InGaZnO₄ is 21% under measured ones, and DD-PBE0's and HISS's are 8 to 9% over."], "members": [{"member": "cell 1, site 103 (Zn4)", "r²SCAN": 0.97, "HSE06": 0.81, "DD-PBE0": 0.45, "HISS": 0.59}, {"member": "cell 1, site 83 (Ga2Zn)", "HSE06": 0.67, "DD-PBE0": 0.31, "HISS": 0.51, "HSE06, relaxed": 0.64}, {"member": "cell 3, site 128 (InZn3)", "r²SCAN": 0.9, "DD-PBE0": 0.32, "HISS": 0.43, "HSE06, relaxed": 0.65}, {"member": "cell 3, site 145 (GaZn2)", "note": "A form of it settled lower while its hops were searched.", "r²SCAN": 0.77, "HSE06": 0.56, "DD-PBE0": 0.19, "HISS": 0.3, "HSE06, relaxed": 0.53}, {"member": "cell 4, site 118 (GaZn2)", "r²SCAN": 0.59, "HSE06": 0.44, "DD-PBE0": 0.07, "HISS": 0.22, "HSE06, relaxed": 0.42}, {"member": "cell 5, site 107 (InGaZn2)", "r²SCAN": 0.68, "HSE06": 0.47, "DD-PBE0": 0.1, "HISS": 0.25, "HSE06, relaxed": 0.45}, {"member": "cell 5, site 98 (InZn3)", "HSE06": 0.13, "DD-PBE0": -0.24, "HISS": -0.09, "HSE06, relaxed": 0.1}, {"member": "cell 6, site 118 (In2Zn2)", "HSE06": 0.46, "DD-PBE0": 0.08, "HISS": 0.15, "HSE06, relaxed": 0.43}, {"member": "cell 6, site 94 (Ga2Zn2)", "r²SCAN": 0.81, "HSE06": 0.63, "DD-PBE0": 0.26, "HISS": 0.42, "HSE06, relaxed": 0.6}]}, {"quantity": "the energy of filling the same site's vacancy from ½F₂, from charge 0 to +1, with electrons at the conduction edge, in eV", "methods_and_checks": ["Plane-wave PAW DFT in our DFT code, in periodic amorphous cells of about 72 metal atoms that a learned potential quenched and r²SCAN relaxed. r²SCAN found the structures, and the hybrids are single points there. DD-PBE0 has 1/ε∞ of exact exchange, and HISS is a double range-separated hybrid. Each site is an O that was chosen at random, apart from its cell's others. \"HSE06, relaxed\" is no single point, but has each structure converged again in HSE06. At each charge DFT relaxed starting structures about the site. Where a first round of those gave a form of the wanted sort, with an even number of electrons, a learned potential proposed more. The lowest form of that sort was taken, which needn't be the lowest in the cell. Where hops were searched, it then settled, step by step, into any lower minimum that it reaches with its charge kept, either over less than 0.2 eV or, if that minimum is no hop away, by a way no higher than its lowest hop. The film wasn't annealed about it. At +1 it's the ion F⁻ at the chosen O's site, or within 2.5 Å of it. At −1, r²SCAN searched for a form that traps two further electrons on metals, of which one lies within 4.2 Å of that site or of the ion. Where there is none, or the level (+1/−1) lies over the conduction edge, it's a shallow donor as far as this search shows, and any such trap is at most metastable. Its starts had the ion at or beside its site, so that form and level are for an ion that has had no time to diffuse away. Parting into a neutral vacancy and a distant ion is often lower, and is estimated apart, where both were calculated. That adds the vacancy's formation energy to that of the added ion that is its cell's lowest in r²SCAN, with no interaction or barrier. Charge 0 wasn't searched, since all three traps of one electron that we tested gave it to the band in a larger cell. A formation energy has the Fermi level at the same method's conduction edge, counts F from ½F₂ and O from ½O₂ at rest, and has Kumagai and Oba's correction for a charge's images. A level (q/q′) is the Fermi level at which those charges' lowest forms tie. Unless they say otherwise, levels are counted from the same method's conduction edge in the perfect cell, with its atoms at rest, so a positive one is in the band. The valence edge is that cell's highest filled level, and a level under it means that the holes would rather be in the band. Two charges' forms may lie at different places, and what is calculated from both then includes the energy of that move. A site that has no such form, as one that traps nothing, has no value. At 30 sites of ten such defects in three compositions, r²SCAN's search was repeated with up to twice the starts and other random shakes. Of their 55 forms, 51 kept their energy within 0.05 eV. The other four differed by 0.3 to 0.5 eV (20 to 35% of r²SCAN's mean gap), two each way, so a search can miss a lower form. The two that fell were among the five traps beside F or Cl, so the level (+1/−1) may well be too high, there by 0.15 eV. In cells four times as large, relaxed again in r²SCAN at the lower cutoff and with no new search, 55 formation energies moved by 0.13 eV, and 39 levels by 0.12 (root mean squares; both about 9% of that gap). Those of charged added O, of two holes and of two trapped electrons moved by up to 0.5. At the same structures, 16 r²SCAN levels differed in VASP by 0.04 eV, and 47 formation energies by 0.08 (root mean squares; 3 and 6% of that gap). From each method's conduction edge, 27 two-electron levels of added O, and of N, F or Cl in an O's place, lay on average 0.60 eV higher in r²SCAN than in the RPA with G₀W₀'s edge, and 0.42 higher in HSE06 (20 and 14% of G₀W₀'s gap). DD-PBE0's and HISS's differed from the RPA's by 2 and 4% of it (root mean squares). No energy or level of this defect in an amorphous film was compared with a measurement, so those and their trends with composition are unchecked. In crystals, the enthalpies of making ZnF₂ and GaF₃ from their metals' oxides and F₂, with O₂ given off, were compared with measured ones, at 298 K and with r²SCAN's harmonic modes. HSE06's were 2.5% off (0.05 eV for each F; a root mean square), within our bar of 0.2 eV, r²SCAN's and DD-PBE0's 3%, and HISS's 6%. In crystalline In₂O₃ and ZnO, r²SCAN's search found no form that traps further electrons. That agrees with measured films of In₂O₃ and (Mg,Zn)O, in which F is a shallow donor, though most of their F gives no carrier. HSE06's gap of amorphous InGaZnO₄ is 21% under measured ones, and DD-PBE0's and HISS's are 8 to 9% over."], "members": [{"member": "cell 1, site 103 (Zn4)", "r²SCAN": -5.04, "HSE06": -4.69, "DD-PBE0": -4.38, "HISS": -4.85, "HSE06, relaxed": -4.65}, {"member": "cell 1, site 83 (Ga2Zn)", "r²SCAN": -4.72, "HSE06": -4.4, "DD-PBE0": -4.11, "HISS": -4.68, "HSE06, relaxed": -4.37}, {"member": "cell 3, site 128 (InZn3)", "r²SCAN": -4.85, "HSE06": -4.46, "DD-PBE0": -4.15, "HISS": -4.59, "HSE06, relaxed": -4.42}, {"member": "cell 3, site 145 (GaZn2)", "r²SCAN": -4.6, "HSE06": -4.2, "DD-PBE0": -3.89, "HISS": -4.34, "HSE06, relaxed": -4.16}, {"member": "cell 4, site 118 (GaZn2)", "r²SCAN": -4.68, "HSE06": -4.34, "DD-PBE0": -4.03, "HISS": -4.48, "HSE06, relaxed": -4.31}, {"member": "cell 5, site 107 (InGaZn2)", "r²SCAN": -4.74, "HSE06": -4.35, "DD-PBE0": -4.04, "HISS": -4.53, "HSE06, relaxed": -4.32}, {"member": "cell 5, site 98 (InZn3)", "r²SCAN": -4.05, "HSE06": -3.66, "DD-PBE0": -3.35, "HISS": -3.85, "HSE06, relaxed": -3.63}, {"member": "cell 6, site 118 (In2Zn2)", "r²SCAN": -4.62, "HSE06": -4.08, "DD-PBE0": -3.74, "HISS": -4.04, "HSE06, relaxed": -4.05}, {"member": "cell 6, site 94 (Ga2Zn2)", "r²SCAN": -4.86, "HSE06": -4.4, "DD-PBE0": -4.09, "HISS": -4.57, "HSE06, relaxed": -4.38}], "agreement": {"margin": 0.05, "all methods": {"on_each_member's_sign": {"agree": 9, "disagree": 0}, "on_each_pair's_order": {"agree": 28, "disagree": 2, "too_close_to_tell": 6}}, "HSE06 against r²SCAN": {"on_each_member's_sign": {"agree": 9, "disagree": 0}, "on_each_pair's_order": {"agree": 29, "disagree": 0, "too_close_to_tell": 7}, "mean_difference": 0.398, "mean_absolute_difference_as_percent_of_the_mean_size": 8.5, "mean_absolute_difference_in_changes_between_members_as_percent_of_their_mean_size": 25.5}, "DD-PBE0 against r²SCAN": {"on_each_member's_sign": {"agree": 9, "disagree": 0}, "on_each_pair's_order": {"agree": 28, "disagree": 0, "too_close_to_tell": 8}, "mean_difference": 0.709, "mean_absolute_difference_as_percent_of_the_mean_size": 15.1, "mean_absolute_difference_in_changes_between_members_as_percent_of_their_mean_size": 29.3}, "HISS against r²SCAN": {"on_each_member's_sign": {"agree": 9, "disagree": 0}, "on_each_pair's_order": {"agree": 28, "disagree": 2, "too_close_to_tell": 6}, "mean_difference": 0.248, "mean_absolute_difference_as_percent_of_the_mean_size": 5.3, "mean_absolute_difference_in_changes_between_members_as_percent_of_their_mean_size": 50.2}, "HSE06, relaxed against r²SCAN": {"on_each_member's_sign": {"agree": 9, "disagree": 0}, "on_each_pair's_order": {"agree": 29, "disagree": 0, "too_close_to_tell": 7}, "mean_difference": 0.43, "mean_absolute_difference_as_percent_of_the_mean_size": 9.2, "mean_absolute_difference_in_changes_between_members_as_percent_of_their_mean_size": 25.1}}}, {"quantity": "the energy of filling the same site's vacancy from ½F₂, from charge +2 to +1, with electrons at the conduction edge, in eV", "methods_and_checks": ["Plane-wave PAW DFT in our DFT code, in periodic amorphous cells of about 72 metal atoms that a learned potential quenched and r²SCAN relaxed. r²SCAN found the structures, and the hybrids are single points there. DD-PBE0 has 1/ε∞ of exact exchange, and HISS is a double range-separated hybrid. Each site is an O that was chosen at random, apart from its cell's others. \"HSE06, relaxed\" is no single point, but has each structure converged again in HSE06. At each charge DFT relaxed starting structures about the site. Where a first round of those gave a form of the wanted sort, with an even number of electrons, a learned potential proposed more. The lowest form of that sort was taken, which needn't be the lowest in the cell. Where hops were searched, it then settled, step by step, into any lower minimum that it reaches with its charge kept, either over less than 0.2 eV or, if that minimum is no hop away, by a way no higher than its lowest hop. The film wasn't annealed about it. At +1 it's the ion F⁻ at the chosen O's site, or within 2.5 Å of it. At −1, r²SCAN searched for a form that traps two further electrons on metals, of which one lies within 4.2 Å of that site or of the ion. Where there is none, or the level (+1/−1) lies over the conduction edge, it's a shallow donor as far as this search shows, and any such trap is at most metastable. Its starts had the ion at or beside its site, so that form and level are for an ion that has had no time to diffuse away. Parting into a neutral vacancy and a distant ion is often lower, and is estimated apart, where both were calculated. That adds the vacancy's formation energy to that of the added ion that is its cell's lowest in r²SCAN, with no interaction or barrier. Charge 0 wasn't searched, since all three traps of one electron that we tested gave it to the band in a larger cell. A formation energy has the Fermi level at the same method's conduction edge, counts F from ½F₂ and O from ½O₂ at rest, and has Kumagai and Oba's correction for a charge's images. A level (q/q′) is the Fermi level at which those charges' lowest forms tie. Unless they say otherwise, levels are counted from the same method's conduction edge in the perfect cell, with its atoms at rest, so a positive one is in the band. The valence edge is that cell's highest filled level, and a level under it means that the holes would rather be in the band. Two charges' forms may lie at different places, and what is calculated from both then includes the energy of that move. A site that has no such form, as one that traps nothing, has no value. At 30 sites of ten such defects in three compositions, r²SCAN's search was repeated with up to twice the starts and other random shakes. Of their 55 forms, 51 kept their energy within 0.05 eV. The other four differed by 0.3 to 0.5 eV (20 to 35% of r²SCAN's mean gap), two each way, so a search can miss a lower form. The two that fell were among the five traps beside F or Cl, so the level (+1/−1) may well be too high, there by 0.15 eV. In cells four times as large, relaxed again in r²SCAN at the lower cutoff and with no new search, 55 formation energies moved by 0.13 eV, and 39 levels by 0.12 (root mean squares; both about 9% of that gap). Those of charged added O, of two holes and of two trapped electrons moved by up to 0.5. At the same structures, 16 r²SCAN levels differed in VASP by 0.04 eV, and 47 formation energies by 0.08 (root mean squares; 3 and 6% of that gap). From each method's conduction edge, 27 two-electron levels of added O, and of N, F or Cl in an O's place, lay on average 0.60 eV higher in r²SCAN than in the RPA with G₀W₀'s edge, and 0.42 higher in HSE06 (20 and 14% of G₀W₀'s gap). DD-PBE0's and HISS's differed from the RPA's by 2 and 4% of it (root mean squares). No energy or level of this defect in an amorphous film was compared with a measurement, so those and their trends with composition are unchecked. In crystals, the enthalpies of making ZnF₂ and GaF₃ from their metals' oxides and F₂, with O₂ given off, were compared with measured ones, at 298 K and with r²SCAN's harmonic modes. HSE06's were 2.5% off (0.05 eV for each F; a root mean square), within our bar of 0.2 eV, r²SCAN's and DD-PBE0's 3%, and HISS's 6%. In crystalline In₂O₃ and ZnO, r²SCAN's search found no form that traps further electrons. That agrees with measured films of In₂O₃ and (Mg,Zn)O, in which F is a shallow donor, though most of their F gives no carrier. HSE06's gap of amorphous InGaZnO₄ is 21% under measured ones, and DD-PBE0's and HISS's are 8 to 9% over."], "members": [{"member": "cell 1, site 103 (Zn4)", "r²SCAN": -4.88, "HSE06": -4.96, "DD-PBE0": -5.4, "HISS": -5.72, "HSE06, relaxed": -4.98}, {"member": "cell 1, site 83 (Ga2Zn)", "r²SCAN": -4.63, "HSE06": -4.69, "DD-PBE0": -5.16, "HISS": -5.55, "HSE06, relaxed": -4.7}, {"member": "cell 3, site 128 (InZn3)", "r²SCAN": -4.69, "HSE06": -4.75, "DD-PBE0": -5.19, "HISS": -5.48, "HSE06, relaxed": -4.77}, {"member": "cell 3, site 145 (GaZn2)", "r²SCAN": -4.75, "HSE06": -4.84, "DD-PBE0": -5.26, "HISS": -5.43, "HSE06, relaxed": -4.87}, {"member": "cell 4, site 118 (GaZn2)", "r²SCAN": -4.81, "HSE06": -5.0, "DD-PBE0": -5.47, "HISS": -5.92, "HSE06, relaxed": -5.01}, {"member": "cell 5, site 107 (InGaZn2)", "r²SCAN": -4.74, "HSE06": -4.77, "DD-PBE0": -5.21, "HISS": -5.48, "HSE06, relaxed": -4.76}, {"member": "cell 5, site 98 (InZn3)", "r²SCAN": -4.5, "HSE06": -4.63, "DD-PBE0": -5.1, "HISS": -5.47, "HSE06, relaxed": -4.67}, {"member": "cell 6, site 118 (In2Zn2)", "r²SCAN": -4.38, "HSE06": -4.41, "DD-PBE0": -4.83, "HISS": -5.02, "HSE06, relaxed": -4.42}, {"member": "cell 6, site 94 (Ga2Zn2)", "r²SCAN": -4.71, "HSE06": -4.67, "DD-PBE0": -5.1, "HISS": -5.25, "HSE06, relaxed": -4.69}], "agreement": {"margin": 0.05, "all methods": {"on_each_member's_sign": {"agree": 9, "disagree": 0}, "on_each_pair's_order": {"agree": 20, "disagree": 6, "too_close_to_tell": 10}}, "HSE06 against r²SCAN": {"on_each_member's_sign": {"agree": 9, "disagree": 0}, "on_each_pair's_order": {"agree": 28, "disagree": 0, "too_close_to_tell": 8}, "mean_difference": -0.07, "mean_absolute_difference_as_percent_of_the_mean_size": 1.7, "mean_absolute_difference_in_changes_between_members_as_percent_of_their_mean_size": 42.2}, "DD-PBE0 against r²SCAN": {"on_each_member's_sign": {"agree": 9, "disagree": 0}, "on_each_pair's_order": {"agree": 26, "disagree": 2, "too_close_to_tell": 8}, "mean_difference": -0.514, "mean_absolute_difference_as_percent_of_the_mean_size": 11.0, "mean_absolute_difference_in_changes_between_members_as_percent_of_their_mean_size": 51.9}, "HISS against r²SCAN": {"on_each_member's_sign": {"agree": 9, "disagree": 0}, "on_each_pair's_order": {"agree": 21, "disagree": 6, "too_close_to_tell": 9}, "mean_difference": -0.803, "mean_absolute_difference_as_percent_of_the_mean_size": 17.2, "mean_absolute_difference_in_changes_between_members_as_percent_of_their_mean_size": 119.6}, "HSE06, relaxed against r²SCAN": {"on_each_member's_sign": {"agree": 9, "disagree": 0}, "on_each_pair's_order": {"agree": 27, "disagree": 0, "too_close_to_tell": 9}, "mean_difference": -0.0867, "mean_absolute_difference_as_percent_of_the_mean_size": 1.9, "mean_absolute_difference_in_changes_between_members_as_percent_of_their_mean_size": 47.2}}}, {"quantity": "the barrier of the lowest hop found at charge +1 (F moves to another place), in eV", "methods_and_checks": ["Plane-wave PAW DFT in our DFT code, in periodic amorphous cells of about 72 metal atoms that a learned potential quenched and r²SCAN relaxed. r²SCAN found the structures, and the hybrids are single points there. DD-PBE0 has 1/ε∞ of exact exchange, and HISS is a double range-separated hybrid. Each site is an O that was chosen at random, apart from its cell's others. \"HSE06, relaxed\" is no single point, but has each structure converged again in HSE06. At each charge DFT relaxed starting structures about the site. Where a first round of those gave a form of the wanted sort, with an even number of electrons, a learned potential proposed more. The lowest form of that sort was taken, which needn't be the lowest in the cell. Where hops were searched, it then settled, step by step, into any lower minimum that it reaches with its charge kept, either over less than 0.2 eV or, if that minimum is no hop away, by a way no higher than its lowest hop. The film wasn't annealed about it. At +1 it's the ion F⁻ at the chosen O's site, or within 2.5 Å of it. At −1, r²SCAN searched for a form that traps two further electrons on metals, of which one lies within 4.2 Å of that site or of the ion. Where there is none, or the level (+1/−1) lies over the conduction edge, it's a shallow donor as far as this search shows, and any such trap is at most metastable. Its starts had the ion at or beside its site, so that form and level are for an ion that has had no time to diffuse away. Parting into a neutral vacancy and a distant ion is often lower, and is estimated apart, where both were calculated. That adds the vacancy's formation energy to that of the added ion that is its cell's lowest in r²SCAN, with no interaction or barrier. Charge 0 wasn't searched, since all three traps of one electron that we tested gave it to the band in a larger cell. A hop moves the defect by over 1.5 Å, or changes which anions are bonded to each other. It keeps its charge all the way, and in r²SCAN has a barrier back of at least 0.15 eV. Ways on which the charge leaves for a band weren't aimed at, and don't count. A move of under 2.5 Å counts only if the ion both loses a metal and gains one. Changing places with an O was hardly searched. A hop may only cross the void that it's in, and leaving that can take several times as much, so the lowest doesn't show how mobile it is. Its hops were aimed at places between the film's atoms. Most leave its own site vacant, though an O may move in. Those by way of a second vacancy, which may be far lower, weren't searched. A hop's barrier is r²SCAN's highest saddle over the start, with no zero-point energy or correction for images. Where it has several, those within 0.1 eV of that one were tested too, and some lower ones, as where its prefactor is large. Its rate adds the waiting time over any of them that lengthens the wait by a quarter or more in some method. An untested one may still be the slowest. A rate is along that one way, and counts no time in any minimum but the start. A hop's end may fall further. A single hop may be undone, so these aren't the activation energies of diffusion. A hop is a site's lowest of its sort in r²SCAN, even where the defect would sooner ionise. A site has no value where none of that sort was converged, and may have none where its search suggests a lower one, so those that have one needn't be typical. Nor has it one in a method in which the hop is shallow, with a filled level at its start or a counted saddle over the conduction edge or within 0.3 eV of it. Of a site's hops that end with the same sort of bonds among anions, only the lowest counts, and none does where a lower way was left unjoined. At 14 sites of seven such defects in two compositions, r²SCAN's search was repeated with about twice the starts and paths. Two, of F and Cl in an O's place, found lower starts and hadn't ended. Of the others' 14 lowest barriers, eight stayed within 0.05 eV, and six fell, by 3 to 23%, so a lower hop is often missed. Converged again in cells four times as large, in r²SCAN at the lower cutoff, 13 barriers moved by 0.06 eV (root mean square; 4% of their mean), and one of them by about 20%. Another, which moves 26 atoms, didn't converge there. At the same structures, 94 r²SCAN barriers, none of them O₂'s, differed in VASP by 0.05 eV (root mean square; 4% of their mean), and the oxide ion's by 9%. Against the RPA at the same structures, 131 barriers of F, Cl, N₂ and the oxide ion differed by 8% in r²SCAN, 4% in HSE06, 5% in DD-PBE0 and 14% in HISS (root mean squares, over their mean of 1.3 eV). These defects' prefactors weren't tested, and nor was the harmonic approximation. We know of no measured barrier or rate that is surely this defect's, so these values are unchecked."], "members": [{"member": "cell 1, site 103 (Zn4)", "r²SCAN": 2.04, "HSE06": 2.17, "DD-PBE0": 2.19, "HISS": 2.38, "HSE06, relaxed": 2.17}, {"member": "cell 2, site 110 (Zn4)", "note": "It starts from a lower form than the first search's, into which it settled.", "DD-PBE0": 0.35, "HISS": 0.37, "HSE06, relaxed": 0.35}, {"member": "cell 2, site 146 (InGaZn)", "r²SCAN": 1.37, "HSE06": 1.4, "DD-PBE0": 1.4, "HISS": 1.38, "HSE06, relaxed": 1.4}, {"member": "cell 3, site 128 (InZn3)", "r²SCAN": 2.15, "HSE06": 2.25, "DD-PBE0": 2.28, "HISS": 2.41, "HSE06, relaxed": 2.25}, {"member": "cell 3, site 145 (GaZn2)", "note": "It starts from a lower form than the first search's, into which it settled.", "r²SCAN": 1.26, "HSE06": 1.33, "DD-PBE0": 1.34, "HISS": 1.44, "HSE06, relaxed": 1.35}, {"member": "cell 4, site 118 (GaZn2)", "r²SCAN": 2.21, "HSE06": 2.43, "DD-PBE0": 2.49, "HISS": 2.85, "HSE06, relaxed": 2.42}, {"member": "cell 4, site 130 (InGaZn)", "note": "Its own metals are InZn. Its defect led to a lower form of the cell.", "r²SCAN": 0.9, "HSE06": 0.8, "DD-PBE0": 0.81, "HSE06, relaxed": 0.8}, {"member": "cell 5, site 107 (InGaZn2)", "note": "Its own metals are InGaZn.", "r²SCAN": 1.86, "HSE06": 1.87, "DD-PBE0": 1.87, "HISS": 1.91, "HSE06, relaxed": 1.86}, {"member": "cell 5, site 98 (InZn3)", "DD-PBE0": 1.11, "HSE06, relaxed": 1.07}, {"member": "cell 6, site 118 (In2Zn2)", "note": "Its own metals are InZn2.", "r²SCAN": 1.59, "HSE06": 1.57, "DD-PBE0": 1.58, "HISS": 1.64, "HSE06, relaxed": 1.56}, {"member": "cell 6, site 94 (Ga2Zn2)", "note": "Its own metals are Ga2Zn.", "r²SCAN": 1.19, "HSE06": 1.21, "DD-PBE0": 1.22, "HSE06, relaxed": 1.21}]}]}